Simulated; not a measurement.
{"material": "amorphous SiO₂/largely crystalline HfO₂ with an oxide layer of 75% Gd and 25% Be", "family": "dipole layers between amorphous silica and largely crystalline hafnia", "design": {"dopant": "Be", "codopant": "Gd", "share": 75}, "added_cations_1e14_per_cm2": {"Be": 1.81, "Gd": 5.44}, "method": "Learned potentials made this structure. NEP89 quenched the two films, and PET-MAD relaxed them, and then, with every mass set to 25 u, melted the middle of the stack at 5000 K, held it at 3200 K for 4.5 ps, cooled it to 1400 K in 9 ps and then to 100 K, and relaxed it. r²SCAN in VASP at 420 eV (PAW, Γ point, dipole correction) then relaxed it for up to 12 steps, towards 0.12 eV/Å. Atoms tagged 0 stayed where the potentials put them, and those tagged 2 moved as one body. A threshold shift is the vacuum step of a blank, which is the same stack with a layer of HfO₂, less this stack's. The learned potential is poor for open 4f shells, so it melted Y in place of Gd, and only the DFT relaxation tells the two apart. There Gd is trivalent, with its 4f electrons held in the core, so their levels are left out of the gap. Our DFT code has no PAW file of Eu, Gd or Yb with 4f in the core, so VASP calculated these cells. The undoped ones are our DFT code's.", "check_against_measurements": "This method missed its check: for six elements, differences between mean shifts were 0.32 V off, where 0.25 was allowed and predicting no change gives 0.44. That supports a large change's direction, and not its size. The other quantities are unchecked. No measured shift was compared for Be. Measured with Gd alone, in other stacks: about −0.35 V from a cap of unknown dose, though +0.11 V without the gate's silicon overlayer (Caraveo-Frescas et al., Applied Physics Letters, 2012).", "limits": "There is no silicon channel, gate metal or fixed charge, and the layer was put at the interface by hand. The potentials have no explicit long-range electrostatics. PET-MAD's energies favour large dipoles more than r²SCAN's do, so it probably exaggerates differences between layers. The slab's free faces can set its gap. The melt's height is fixed by an assumed volume for each oxide, which the added thickness mostly repeats.", "note": "This is one small glass. Its step scatters from glass to glass by 0.6 to 1.2 V, depending on the layer, so only the mean of many is a prediction. A state's shares are of its weight inside VASP's PAW spheres, and another division would give other shares.", "zero_of_the_shifts": "The blank only adds HfO₂ to HfO₂, which should shift nothing, yet its vacuum step lies 0.26 ± 0.05 V from that of the stack with no layer, for an unknown cause. So the zero of these shifts is unsure by about that much, and those from the blank were mostly more negative than the measured ones.", "threshold_shift_of_all_cells_V": {"mean": -0.339, "standard_error": 0.062, "cells": 125, "mean_from_the_stack_with_no_layer": -0.072}, "r2SCAN": {"vacuum_step_hafnia_less_silica_eV": -2.321, "slab_gap_eV": 4.19, "highest_filled_state_shares": {"Si": 0.0, "O": 0.94, "Hf": 0.0, "Be": 0.0, "Gd": 0.06}, "lowest_empty_state_shares": {"Si": 0.0, "O": 0.15, "Hf": 0.85, "Be": 0.0, "Gd": 0.0}, "threshold_shift_V": 0.388, "largest_force_left_eV_per_angstrom": 0.067, "dopants": {"Be": {"effective_coordination_number": 2.92, "oxygen_bond_angstrom": 1.549, "share_of_its_oxygens_on_Si": 0.33, "share_of_its_oxygens_on_Hf": 0.67}, "Gd": {"effective_coordination_number": 5.22, "oxygen_bond_angstrom": 2.284, "share_of_its_oxygens_on_Si": 0.48, "share_of_its_oxygens_on_Hf": 0.56}}, "Si_O_Si_bridges": 41, "oxygens_on_one_Si": 14, "O_O_bonds": 0}, "structure_from_the_learned_potentials": {"cell_angstrom": [10.5, 10.5, 29.0], "elements": "Si O O O O Si Si O O O Si O Si O O Si Si O Si Si O O O O O O O Si O O Si O O O O O O O Si O Si Si O O Si O Si O O O O Si O O O O Si O O O Si O O Si O O Si O O Si Si Si O Hf Hf O O O O O O O O Hf O Hf O O O O O Hf O Hf O Hf O O O O O Hf Hf O O Hf Hf O O O O O Hf Hf O O O O Hf Hf O O O O Hf Hf O O O O Hf Hf O O Hf Hf O Hf Hf O O O Hf O Be O O Be O Gd Gd Gd Gd O Gd O Gd O O O O O O", "tags": "0000010110110111001010101011001011000011011001010110110111100001101001002212221211111122212121211221211122121112221111221221121112222221122122111111111111111111111", "positions_angstrom": [[2.89, 8.423, 5.868], [7.888, 6.806, 6.216], [8.286, 2.009, 7.194], [9.665, 8.575, 5.72], [4.387, 8.602, 5.292], [9.956, 1.916, 12.798], [6.776, 9.222, 8.749], [4.126, 3.287, 9.927], [0.324, 5.833, 12.675], [8.072, 8.752, 7.886], [0.764, 8.414, 10.894], [10.158, 7.339, 10.291], [1.938, 3.24, 6.935], [7.057, 10.393, 9.776], [0.288, 3.314, 12.837], [9.322, 5.99, 9.94], [1.843, 8.073, 8.409], [3.144, 2.26, 6.455], [7.197, 7.511, 13.903], [1.388, 6.0, 6.41], [6.263, 2.36, 10.801], [4.971, 0.527, 5.703], [1.11, 8.397, 12.439], [1.742, 9.541, 5.511], [8.763, 7.052, 14.029], [8.966, 5.626, 8.404], [7.932, 6.08, 10.784], [9.574, 5.635, 13.832], [0.643, 9.047, 7.868], [0.4, 2.81, 6.631], [0.418, 0.96, 10.143], [2.182, 4.626, 6.172], [5.56, 5.933, 11.497], [0.113, 5.538, 15.08], [7.006, 9.18, 5.458], [5.868, 2.868, 6.147], [1.496, 6.551, 7.941], [10.315, 5.756, 6.112], [4.464, 6.745, 14.672], [6.321, 7.929, 9.711], [8.16, 8.385, 6.291], [7.34, 2.081, 14.389], [6.966, 8.041, 12.338], [10.125, 0.452, 6.24], [8.85, 5.644, 6.781], [1.886, 1.678, 10.329], [0.329, 9.528, 6.33], [2.103, 8.12, 9.983], [4.987, 1.571, 8.206], [9.896, 1.558, 11.231], [3.329, 5.588, 14.759], [9.874, 1.693, 7.212], [0.346, 9.898, 10.441], [6.207, 3.143, 14.055], [2.157, 7.042, 5.432], [10.041, 4.642, 10.515], [6.595, 7.036, 11.015], [2.027, 4.235, 11.108], [6.955, 8.599, 15.023], [5.635, 9.435, 7.622], [4.702, 1.822, 6.614], [6.578, 3.609, 8.508], [3.113, 8.473, 7.485], [0.57, 4.49, 11.754], [0.186, 0.927, 13.813], [1.97, 3.516, 8.52], [2.524, 3.154, 9.982], [10.328, 1.296, 8.697], [8.047, 4.34, 6.317], [5.524, 2.643, 9.366], [7.188, 3.207, 7.039], [5.518, 9.542, 6.009], [3.444, 2.137, 21.88], [10.443, 0.667, 23.273], [1.457, 7.506, 18.413], [6.939, 2.136, 21.884], [5.189, 4.624, 23.65], [5.194, 7.065, 23.7], [5.276, 8.752, 19.829], [5.195, 9.874, 23.646], [7.154, 8.873, 17.812], [10.272, 6.273, 18.044], [8.6, 8.762, 20.064], [3.432, 10.191, 19.528], [3.376, 1.031, 17.964], [10.407, 4.837, 19.555], [10.44, 4.665, 21.693], [10.438, 7.388, 21.887], [10.449, 9.916, 21.688], [10.355, 8.74, 18.199], [1.696, 9.871, 23.644], [5.281, 7.684, 18.043], [3.441, 4.665, 21.694], [3.326, 4.756, 19.622], [10.442, 2.139, 21.886], [7.054, 4.767, 19.555], [1.722, 8.784, 20.047], [3.442, 7.386, 21.89], [8.69, 4.624, 23.648], [0.138, 3.63, 17.927], [6.946, 7.384, 21.881], [1.701, 2.18, 18.252], [0.694, 0.403, 15.66], [1.669, 5.983, 19.706], [1.696, 1.812, 23.696], [3.444, 0.666, 23.271], [7.55, 10.219, 15.997], [8.688, 7.069, 23.708], [6.862, 6.386, 18.258], [3.309, 8.78, 17.975], [8.718, 3.532, 19.964], [3.448, 9.911, 21.689], [6.942, 5.918, 23.277], [8.69, 3.254, 22.175], [5.167, 3.743, 19.969], [5.226, 0.803, 19.773], [2.017, 7.032, 16.56], [3.154, 3.764, 17.844], [6.941, 0.669, 23.275], [8.691, 8.504, 22.172], [4.258, 6.274, 18.865], [1.689, 4.621, 23.648], [8.696, 9.877, 23.64], [6.959, 3.604, 17.977], [6.941, 10.213, 19.498], [1.691, 8.502, 22.172], [1.993, 9.365, 15.521], [0.163, 0.874, 17.754], [4.508, 7.642, 16.08], [5.19, 1.817, 23.703], [5.191, 3.256, 22.175], [5.195, 8.502, 22.174], [1.686, 7.063, 23.702], [6.942, 9.914, 21.692], [10.437, 5.917, 23.278], [8.667, 7.453, 18.535], [1.661, 3.449, 20.029], [1.692, 3.254, 22.173], [3.439, 5.916, 23.28], [9.436, 9.951, 15.839], [8.69, 1.817, 23.702], [6.943, 4.662, 21.693], [10.434, 10.213, 19.572], [1.671, 0.787, 19.815], [4.048, 8.944, 12.724], [8.693, 6.029, 19.954], [6.005, 6.377, 14.218], [2.978, 8.407, 16.429], [8.324, 1.993, 13.036], [1.517, 7.402, 14.249], [6.55, 0.326, 11.796], [1.78, 4.519, 16.055], [5.177, 2.296, 18.138], [8.233, 1.986, 15.738], [8.733, 2.312, 17.906], [8.692, 0.772, 19.57], [6.678, 4.204, 12.233], [8.479, 4.618, 13.35], [1.573, 2.263, 16.083], [3.735, 7.8, 13.621], [4.68, 10.024, 12.07], [6.817, 0.83, 17.658], [6.703, 0.565, 14.321]]}, "structure_after_r2SCAN": {"cell_angstrom": [10.5, 10.5, 29.0], "elements": "Si O O O O Si Si O O O Si O Si O O Si Si O Si Si O O O O O O O Si O O Si O O O O O O O Si O Si Si O O Si O Si O O O O Si O O O O Si O O O Si O O Si O O Si O O Si Si Si O Hf Hf O O O O O O O O Hf O Hf O O O O O Hf O Hf O Hf O O O O O Hf Hf O O Hf Hf O O O O O Hf Hf O O O O Hf Hf O O O O Hf Hf O O O O Hf Hf O O Hf Hf O Hf Hf O O O Hf O Be O O Be O Gd Gd Gd Gd O Gd O Gd O O O O O O", "tags": "0000010110110111001010101011001011000011011001010110110111100001101001002212221211111122212121211221211122121112221111221221121112222221122122111111111111111111111", "positions_angstrom": [[2.89, 8.423, 5.868], [7.888, 6.806, 6.216], [8.286, 2.009, 7.194], [9.665, 8.575, 5.72], [4.387, 8.602, 5.292], [9.888, 1.932, 12.776], [6.776, 9.222, 8.749], [4.113, 3.307, 9.931], [0.263, 5.84, 12.661], [8.072, 8.752, 7.886], [0.711, 8.433, 10.866], [10.11, 7.347, 10.286], [1.938, 3.24, 6.935], [7.074, 10.377, 9.784], [0.236, 3.325, 12.845], [9.273, 5.999, 9.938], [1.843, 8.073, 8.409], [3.144, 2.26, 6.455], [7.107, 7.541, 13.846], [1.388, 6.0, 6.41], [6.228, 2.337, 10.775], [4.971, 0.527, 5.703], [1.017, 8.444, 12.417], [1.742, 9.541, 5.511], [8.67, 7.071, 13.94], [8.966, 5.626, 8.404], [7.871, 6.104, 10.768], [9.475, 5.647, 13.784], [0.643, 9.047, 7.868], [0.4, 2.81, 6.631], [0.403, 0.98, 10.143], [2.182, 4.626, 6.172], [5.465, 5.969, 11.435], [-0.026, 5.56, 15.058], [7.006, 9.18, 5.458], [5.868, 2.868, 6.147], [1.496, 6.551, 7.941], [10.315, 5.756, 6.112], [4.372, 6.786, 14.605], [6.279, 7.928, 9.662], [8.16, 8.385, 6.291], [7.25, 2.114, 14.329], [6.87, 8.079, 12.288], [10.125, 0.452, 6.24], [8.85, 5.644, 6.781], [1.869, 1.698, 10.354], [0.329, 9.528, 6.33], [2.069, 8.123, 9.99], [4.987, 1.571, 8.206], [9.864, 1.584, 11.212], [3.245, 5.621, 14.704], [9.874, 1.693, 7.212], [0.317, 9.918, 10.416], [6.105, 3.162, 13.991], [2.157, 7.042, 5.432], [9.979, 4.645, 10.523], [6.524, 7.055, 10.972], [1.984, 4.246, 11.11], [6.889, 8.627, 14.974], [5.635, 9.435, 7.622], [4.702, 1.822, 6.614], [6.578, 3.609, 8.508], [3.113, 8.473, 7.485], [0.521, 4.494, 11.748], [0.098, 0.926, 13.792], [1.97, 3.516, 8.52], [2.507, 3.168, 9.987], [10.328, 1.296, 8.697], [8.047, 4.34, 6.317], [5.504, 2.651, 9.347], [7.188, 3.207, 7.039], [5.518, 9.542, 6.009], [3.3, 2.213, 21.776], [10.299, 0.742, 23.17], [1.301, 7.561, 18.336], [6.795, 2.212, 21.781], [5.044, 4.7, 23.546], [5.05, 7.141, 23.597], [5.135, 8.806, 19.762], [5.051, 9.949, 23.543], [7.002, 8.934, 17.741], [10.127, 6.346, 17.99], [8.448, 8.822, 19.982], [3.293, 10.24, 19.45], [3.214, 1.053, 17.9], [10.272, 4.906, 19.468], [10.296, 4.74, 21.589], [10.294, 7.464, 21.784], [10.304, 9.992, 21.585], [10.209, 8.799, 18.132], [1.552, 9.947, 23.54], [5.146, 7.742, 17.98], [3.296, 4.741, 21.591], [3.198, 4.81, 19.533], [10.297, 2.215, 21.783], [6.91, 4.844, 19.468], [1.576, 8.841, 19.958], [3.297, 7.462, 21.787], [8.545, 4.7, 23.545], [0.05, 3.7, 17.856], [6.802, 7.46, 21.778], [1.573, 2.219, 18.207], [0.59, 0.423, 15.633], [1.548, 6.026, 19.592], [1.551, 1.888, 23.593], [3.3, 0.742, 23.168], [7.44, 10.248, 15.949], [8.543, 7.144, 23.604], [6.727, 6.468, 18.211], [3.195, 8.816, 17.925], [8.58, 3.612, 19.882], [3.303, 9.986, 21.586], [6.798, 5.994, 23.173], [8.546, 3.33, 22.072], [5.034, 3.794, 19.892], [5.086, 0.849, 19.674], [1.913, 7.063, 16.53], [3.034, 3.785, 17.787], [6.796, 0.744, 23.172], [8.547, 8.58, 22.069], [4.174, 6.296, 18.792], [1.545, 4.696, 23.545], [8.551, 9.953, 23.537], [6.833, 3.709, 17.893], [6.804, 10.276, 19.416], [1.547, 8.578, 22.069], [1.877, 9.4, 15.509], [0.05, 0.918, 17.702], [4.4, 7.682, 16.018], [5.045, 1.893, 23.599], [5.046, 3.332, 22.071], [5.05, 8.578, 22.07], [1.541, 7.139, 23.599], [6.798, 9.99, 21.588], [10.292, 5.992, 23.175], [8.522, 7.513, 18.467], [1.532, 3.508, 19.955], [1.548, 3.33, 22.069], [3.294, 5.992, 23.176], [9.317, 9.988, 15.799], [8.545, 1.893, 23.598], [6.798, 4.738, 21.59], [10.298, 10.271, 19.489], [1.533, 0.842, 19.762], [3.947, 8.961, 12.637], [8.559, 6.091, 19.87], [5.915, 6.414, 14.165], [2.867, 8.433, 16.391], [8.257, 2.003, 13.002], [1.399, 7.434, 14.222], [6.471, 0.309, 11.787], [1.684, 4.503, 15.967], [5.04, 2.354, 18.019], [8.15, 2.034, 15.668], [8.616, 2.385, 17.825], [8.557, 0.817, 19.493], [6.578, 4.216, 12.141], [8.401, 4.619, 13.292], [1.463, 2.258, 16.041], [3.645, 7.838, 13.556], [4.546, 10.05, 11.982], [6.712, 0.886, 17.585], [6.601, 0.599, 14.296]]}, "run_times": ["melt and quench of 2 cells with the learned potential PET-MAD, 64 runs (163 atoms): 2,070 to 7,181 s each on 4 vCPUs (AMD EPYC, Intel Xeon).", "r²SCAN relaxation in VASP, 127 runs (163 atoms): 736 to 7,932 s each on 16 vCPUs (AMD EPYC, Intel Xeon).", "HSE06 single point in VASP, 4 runs (163 atoms): 1,262 to 3,246 s each on 16 vCPUs (AMD EPYC)."]}